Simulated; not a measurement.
{"formula": "CaAl2Se4", "space_group": "Cccm", "property": "Seebeck coefficient against doping and temperature", "of": {"carriers": "electrons"}, "method": {"name": "Boltzmann equation at a constant relaxation time, on r²SCAN's bands with spin–orbit coupling and without rVV10", "program": "The DFT code and BoltzTraP2 26.3.1", "known_error": "In our only tests with gaps over 1 eV in r²SCAN, on three oxides and TiCoSb, whose gaps reach 2.2 eV, it fell short of all 14 measured coefficients, typically by a third. Our checks add no k-points between the lines that a note describes, so a value can occasionally be off by several times what they show, above all where many bands cross near an edge, as in a supercell."}, "notes": ["Each mass is that of one parabolic band with as many electrons and the same conductivity or Seebeck coefficient.", "The values without an axis are for grains of all orientations side by side.", "While one sign of carrier conducts, the coefficient depends on how the relaxation time changes with energy, and not on its length. The second set of values has scattering in proportion to the density of states, which in doped crystals missed measurements by more, nearly always falling short, and sometimes had the wrong sign.", "The highest power factor is sought among the dopings of 10¹⁷ to 10²¹ per cm³ that give the coefficient the carriers' own sign, and leave the Fermi level within 0.5 eV of the gap.", "Doping only moves the Fermi level in the static crystal's bands, which is crude at 10²¹ per cm³. Phonon drag and polarons are left out, and whether the crystal can be so doped or so heated isn't calculated.", "The remaining notes are on the crystal's structure and ground state.", "The gap in r²SCAN+rVV10 is typically 20 to 30% too narrow, by our tests."], "caution": "The crystal's structure or ground state is in some doubt; see the notes after the results.", "structure": {"cell": {"a": 6.209, "b": 10.594, "c": 10.605}, "sites": [["Ca", "4a", 0, 0, 0.25], ["Al", "8l", 0.0013, 0.2613, 0], ["Se", "8k", 0.25, 0.25, 0.1724], ["Se", "8l", 0.2327, 0.9215, 0]], "relaxed_in": "r²SCAN+rVV10", "starting_structure": "a calculated one from the Materials Project"}, "values": {"net_doping_per_cm3": [1e+18, 1e+19, 1e+20, 1e+21], "seebeck_coefficient_microvolt_per_K": {"300 K": [-511, -318, -164, -71], "600 K": [-658, -461, -274, -117], "900 K": [-724, -526, -331, -152]}, "seebeck_coefficient_with_scattering_by_density_of_states_microvolt_per_K": {"300 K": [-424, -230, -61, -25], "600 K": [-541, -344, -158, -44], "900 K": [-619, -421, -229, -76]}, "seebeck_coefficient_by_axis_microvolt_per_K": {"a": {"300 K": [-512, -319, -162, -61], "600 K": [-648, -451, -263, -103], "900 K": [-710, -512, -317, -136]}, "b": {"300 K": [-496, -304, -167, -116], "600 K": [-705, -509, -327, -169], "900 K": [-778, -580, -385, -196]}, "c": {"300 K": [-516, -323, -169, -71], "600 K": [-662, -465, -277, -118], "900 K": [-728, -530, -335, -155]}}, "conductivity_over_relaxation_time_1e18_per_ohm_m_s": {"300 K": [0.055, 0.54, 4.8, 34], "600 K": [0.04, 0.39, 3.8, 29], "900 K": [0.03, 0.3, 3.0, 24]}, "conductivity_over_relaxation_time_by_axis_1e18_per_ohm_m_s": {"a": {"300 K": [0.11, 1.1, 10, 64], "600 K": [0.079, 0.78, 7.4, 53], "900 K": [0.057, 0.57, 5.5, 43]}, "b": {"300 K": [0.017, 0.17, 1.3, 14], "600 K": [0.014, 0.14, 1.4, 15], "900 K": [0.014, 0.14, 1.4, 14]}, "c": {"300 K": [0.035, 0.34, 3.1, 23], "600 K": [0.026, 0.26, 2.5, 19], "900 K": [0.02, 0.2, 2.0, 16]}}, "fermi_level_above_the_conduction_band_bottom_eV": {"300 K": [-0.08, -0.02, 0.06, 0.18], "600 K": [-0.25, -0.13, 0.0, 0.16], "900 K": [-0.45, -0.27, -0.09, 0.12]}, "conductivity_mass_in_electron_masses": {"300 K": [0.51, 0.52, 0.58, 0.84], "600 K": [0.71, 0.71, 0.75, 0.98], "900 K": [0.93, 0.93, 0.95, 1.2]}, "seebeck_mass_in_electron_masses": {"300 K": [1.1, 1.2, 1.5, 2.4], "600 K": [1.8, 1.8, 1.9, 2.2], "900 K": [2.0, 2.0, 2.0, 2.1]}, "highest_power_factor_over_relaxation_time_1e10_W_per_m_K2_s": {"300 K": 20, "600 K": 43, "900 K": 57}, "doping_at_that_power_factor_per_cm3": {"300 K": 5e+20, "600 K": 6e+20, "900 K": 7e+20}, "seebeck_coefficient_at_that_power_factor_microvolt_per_K": {"300 K": -100, "600 K": -152, "900 K": -174}, "gap_of_these_bands_eV": 3.46}, "ground_state": {"method": "r²SCAN+rVV10", "program": "dft", "energy_above_hull_meV_per_atom": 6, "magnetic_order": "none"}, "notes_on_the_results": {"notes": ["The bands have a gap of 3.46 eV, against a gap of 3.50 eV without spin–orbit coupling.", "Within 0.3 eV of their bottom, the conduction bands have minima at a point near k = (0.54, 0.01, 0) (2 valleys), at the zone-boundary point k = (0, 1, 0) (one valley, 0.09 eV higher), at a point near k = (0, 0, 0.22) (2 valleys, 0.11 eV higher), at a point near k = (0.32, 0.65, 0.5) (4 valleys, 0.15 eV higher) and further off at other points. Here k is in the reciprocal axes of the conventional cell. Valleys with a barrier of under 15 meV between them count as one. Where two bands cross, the interpolation can make the crossing look like a valley.", "The sums count the calculated bands' states within 1.2 eV of the band edges, with BoltzTraP2's limit on the Fermi function's argument (fd._FD_XMAX) set to 60. For the second set, our script finds the mean squared velocity at each energy in bins of 0.005 meV, on up to eight randomly shifted k-meshes.", "BoltzTraP2 interpolated the bands from 644 k-points that symmetry leaves distinct, and misses further points near the edges by about 1 meV. The crystal's lattice planes lie up to 10.6 Å apart, so each k-point near a band edge was put on a line of 12 across the zone, at right angles to those planes. As a check, the sums were repeated with lines of half as many, and with a Fourier series that is smoother from one line to the next, each time with other random shifts. That changes the given tables of Seebeck coefficients and conductivities by 2% or less, with a coefficient's size taken as at least 86 μV/K and at most 500.", "The remaining notes are on the crystal's structure and ground state.", "The crystal lies 6 meV per atom above another structure of this formula, one from OQMD in space group Fddd."]}, "run_times": {"this_property": ["r²SCAN single point, 2 runs (14 atoms): 10 s (32 k-points) and 17 s (108 k-points) on 4 vCPUs (AMD EPYC).", "r²SCAN single point with band energies (14 atoms, 32 k-points, bands at 55 k-points): 11 s on 16 vCPUs (AMD EPYC).", "r²SCAN single point with band energies (14 atoms, 32 k-points, bands at 26 k-points): 19 s on 4 vCPUs (AMD EPYC).", "r²SCAN+SOC single point with band energies (14 atoms, 32 k-points, bands at 26 k-points): 43 s on 4 vCPUs (Intel Xeon 6975P-C).", "r²SCAN+SOC single point with band energies, 3 runs (14 atoms, 32 k-points): from 75 s (bands at 146 k-points) to 2.7 min (bands at 155 k-points) on 16 vCPUs, summing to 5.9 min.", "r²SCAN+SOC single point with band energies (14 atoms, 32 k-points, bands at 197 k-points): 2.2 min on 16 vCPUs (AMD EPYC).", "BoltzTraP2, band interpolation and Boltzmann transport, 3 runs (14 atoms, 17 bands): from 16 s to 24 s (both of those: 644 irreducible k-points) on 4 vCPUs (AMD EPYC), summing to 59 s.", "BoltzTraP2, band interpolation and search for valleys (14 atoms, 17 bands, 341 irreducible k-points): 2 s on 4 vCPUs (AMD EPYC).", "Together these used 2.4 vCPU-hours."]}}